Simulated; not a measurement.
{"formula": "CdAlBiTe", "space_group": "R3m", "property": "pair of antisites", "of": {"defect": "Al and Cd on each other's sites", "charge": 0}, "method": {"name": "r²SCAN+rVV10 supercell, relaxed in a fixed cell", "program": "dft", "known_error": "It wasn't checked against measurement; in our tests larger cells changed it by up to 0.52 eV, and may change it by more where the two atoms aren't neighbours or leave their sites."}, "notes": ["Two nearby atoms of unlike elements, from among Al, Bi, Cd and Te, were exchanged in a supercell of 64 atoms that repeats every 12.8 Å, and all atoms were relaxed in the fixed cell.", "Only the neutral defect was calculated, though in a crystal with a gap a charged one may cost less.", "The values leave out spin–orbit coupling.", "The remaining notes are on the crystal's structure and ground state.", "Without spin–orbit coupling, the gap in r²SCAN+rVV10 of a compound of Pb, Bi or Po can be far wider than the real one, as it is in PbTe and Bi₂Te₃.", "With spin–orbit coupling a gap in r²SCAN+rVV10 is usually too narrow, so it needn't be nearer the real one than the gap without."], "values": {"energy_to_exchange_two_nearby_atoms_eV": 0.43}, "structure": {"cell": {"a": 4.523, "c": 22.387}, "sites": [["Cd", "3a", 0, 0, 0], ["Al", "3a", 0, 0, 0.4989], ["Bi", "3a", 0, 0, 0.1271], ["Te", "3a", 0, 0, 0.6175]], "relaxed_in": "r²SCAN+rVV10", "starting_structure": "a calculated one, made by putting other elements into a structure from the Materials Project or the Crystallography Open Database and relaxing it with the learned potential PET-OMat"}, "ground_state": {"method": "r²SCAN+rVV10", "program": "dft", "energy_above_hull_meV_per_atom": 12, "magnetic_order": "none"}, "notes_on_the_results": {"notes": ["The cheapest pair that stays exchanged is Al–Cd (4.57 Å), whose exchange takes 0.43 eV.", "The mean distance to the atoms that were nearest to each site goes from 2.73 to 2.84 Å with Cd on Al's site (3 Bi and 1 Te) and from 2.84 to 2.69 Å with Al on Cd's site (1 Bi and 3 Te, which end at 2.62 to 2.77 Å).", "The crystal's gap in r²SCAN+rVV10 is 0.44 eV, and the swap leaves no level deep in it, and no free electrons or holes.", "A learned potential (PET-OMat) gave DFT its first guesses, and found no other low minimum by pushing the atoms around this pair, leaving aside any in which it goes back. Also relaxed: Al–Cd (4.53 Å), 0.04 eV higher; Bi–Te (4.73 Å), 0.23 eV higher; Bi–Te (4.38 Å), 0.26 eV higher; Al–Te (2.65 Å), 3.21 eV higher; Bi–Cd (5.34 Å), 3.35 eV higher; Bi–Cd (5.30 Å), 3.58 eV higher; Al–Te (5.24 Å), 4.29 eV higher. Bi–Cd (2.85 Å) doesn't count, since on relaxing one of the two atoms goes back to its own site. Further pairs were relaxed only with that potential, which puts Al–Bi (2.75 Å), Cd–Te (2.83 Å) and Al–Te (5.47 Å) higher, though it can misrank them."]}, "run_times": {"this_property": ["The learned potential PET-OMat, relaxations of a supercell with an antisite pair, 2 runs (64 atoms): 54 s (8 defect positions) and 62 s (4 defect positions) on 16 vCPUs (AMD EPYC).", "r²SCAN+rVV10 relaxation in a fixed cell, 12 runs (64 atoms, 4 k-points): from 20 s (4 steps) to 2.5 min (7 steps) on 16 vCPUs, summing to 11 min.", "r²SCAN+rVV10 single point, 21 runs (64 atoms): from 25 s (4 k-points, spin-polarised) to 2.7 min (3×3×3 k-mesh) on 16 vCPUs, summing to 21 min.", "r²SCAN+rVV10 single point, 2 runs (4 atoms): 3 s (64 k-points) and 13 s (432 k-points) on 4 vCPUs.", "Together these used 9.2 vCPU-hours.", "Its runs, timed or not, include those on the perfect crystal."]}}